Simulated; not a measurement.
{"formula": "Ru5ZnSi4", "space_group": "P4/mmm", "property": "band gap", "method": {"name": "HSE06, without phonons or spin–orbit coupling", "program": "dft", "known_error": "In our tests HSE06 closed several narrow gaps, of up to 0.3 eV, and an optical one of 0.75 eV. A zero can also be false where the real crystal has a lower symmetry."}, "structure": {"cell": {"a": 2.914, "c": 14.791}, "sites": [["Ru", "1a", 0, 0, 0], ["Ru", "2g", 0, 0, 0.1945], ["Ru", "2g", 0, 0, 0.3877], ["Zn", "1d", 0.5, 0.5, 0.5], ["Si", "2h", 0.5, 0.5, 0.0999], ["Si", "2h", 0.5, 0.5, 0.3013]], "relaxed_in": "r²SCAN", "starting_structure": "a calculated one from the Open Quantum Materials Database"}, "values": {"band_gap_eV": 0.0}, "ground_state": {"method": "r²SCAN", "program": "dft", "energy_above_hull_meV_per_atom": 5, "band_gap_eV": 0.0, "magnetic_order": "none"}, "run_times": {"this_property": ["HSE06 single point with band energies (10 atoms, 162 k-points, bands at 10 k-points): 2.8 min on 16 vCPUs (AMD EPYC)."]}}